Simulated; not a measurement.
{"formula": "AgCuGa2Te2Se2", "space_group": "C2", "property": "point defect", "of": {"defect": "F on Se's site"}, "method": {"name": "r²SCAN+rVV10 supercell at one k-point, searched from several starting structures in PBEsol, corrected for its size, and set against HSE06's band edges", "program": "VASP 6.6.1, with our DFT code for the band edges and the permittivity, and pydefect 0.10.1 for the correction", "known_error": "Twenty donors' levels were 0.15 eV from measured ones on average, but the seven deeper than 0.1 eV were 0.4 off and the worst 1.4; formation energies were 0.5 eV off for Schottky and Frenkel pairs, nearly all in halides, and a like calculation of neutral oxygen vacancies was 0.8 eV off."}, "notes": ["Charges from +1 to −1 were calculated, in a supercell of 48 atoms whose images lie 11.1 Å apart. There, at one mean-value k-point, away from Γ, VASP relaxed eleven defect structures with PBEsol, and then, with r²SCAN+rVV10, the best at each charge that the defect held. A relaxation stops, often at its first step in the second functional, once it is predicted to gain under 4 meV more in the first or 8 meV in the second, and that gain is counted. One that runs out of steps may have up to 50 meV left. The size correction (after Kumagai and Oba) uses a static permittivity of 12.0 to 12.6 by axis.", "F₂ is taken as no richer than at 1000 K and 1 bar, and all else is at 0 K.", "Only the nearest neighbours are listed, so longer bonds may be left out.", "The remaining notes are on the crystal's structure and ground state.", "r²SCAN+rVV10 puts Cu's and Ag's filled d levels too high, so such a compound's gap is typically 0.6 to 1.1 eV too narrow, and can close.", "With spin–orbit coupling a gap in r²SCAN+rVV10 is usually too narrow, so it needn't be nearer the real one than the gap without."], "caution": "Some of these results are doubtful; see the notes after them.", "structure": {"cell": {"a": 8.38, "b": 11.56, "c": 5.911, "beta": 134.21}, "sites": [["Ag", "2a", 0, 0, 0], ["Cu", "2b", 0, 0.7792, 0.5], ["Ga", "2a", 0, 0.5096, 0], ["Ga", "2b", 0, 0.2717, 0.5], ["Te", "4c", 0.2378, 0.6477, 0.9853], ["Se", "4c", 0.2315, 0.3855, 0.466]], "relaxed_in": "r²SCAN+rVV10", "starting_structure": "a calculated one from the Materials Project"}, "values": {"host_band_gap_eV": 1.19, "stable_charges": [1, -1], "transition_levels": [{"charges": "+1/-1", "above_valence_band_eV": 0.72, "below_conduction_band_eV": 0.47}], "formation_energy_with_fermi_level_at_valence_band_top_eV": {"+1": 1.07, "0": 2.14, "-1": 2.51}, "formation_energy_with_fermi_level_in_mid_gap_eV": 1.67, "growth_for_these_energies": {"favours_the_defect": "most", "chemical_potentials_from_elements_at_0_K_eV": {"F": -3.75, "Se": -0.82}, "in_equilibrium_with": ["the phases into which the crystal would decompose, in its place", "elemental Ag", "solid AgGaTe₂ from the Materials Project", "solid CuGaSe₂ from the Materials Project", "solid GaF₃ from the Materials Project", "solid GaSe from the Materials Project", "solid CuGaTe₂ from the Materials Project"]}}, "ground_state": {"method": "r²SCAN+rVV10", "program": "our DFT code", "energy_above_hull_meV_per_atom": 34, "magnetic_order": "none"}, "notes_on_the_results": {"notes": ["Aligned by the mean electrostatic potential, HSE06's valence-band top lies 0.37 eV below r²SCAN+rVV10's, and its conduction-band bottom 0.23 eV above r²SCAN+rVV10's, whose gap is 0.59 eV with the supercell's settings. These values leave out spin–orbit coupling, which narrows the ground state's gap by 0.12 eV. Unless it is said below, a deep level stays put while those edges move, so its depth changes by that edge's shift.", "The level (+1/−1) takes more than one electron at once (negative U), and there the charge 0 lies 0.35 eV higher.", "At a charge of +1, it has 2 Ga at 2.00 Å, where Se had 2 Ga at 2.45 Å, 1 Cu at 2.45 Å and 1 Ag at 2.62 Å (of which 1 Ag is now 3.77 Å away and 1 Cu is now 4.00 Å away), and lies 1.0 Å off the site, and one Cu atom has moved 0.8 Å away from the defect's site. At a charge of −1, it has 1 Ga at 1.86 Å and 1 Cu at 2.50 Å, where Se had 2 Ga at 2.45 Å, 1 Cu at 2.45 Å and 1 Ag at 2.62 Å (of which 1 Ag is now 3.11 Å away and 1 Ga is now 2.80 Å away), and lies 1.1 Å off the site, and one Ga atom has moved 0.9 Å towards the defect's site.", "These energies put the crystal 34 meV per atom above its competing phases of other formulas, so it is taken as level with them, which narrows the chemical potentials' range or fixes them.", "The following capture's numbers are only for information, and aren't settled, since its level may in truth be shallow. At a charge of 0 the defect can capture an electron from the conduction-band bottom, which frees 0.82 eV. The atoms then rearrange, by 18.4 amu^½ Å in mass-weighted distance, and give 1.06 eV to phonons, which is more than that, so it gives off no light. Of that relaxation, 0.04 eV is the correction for the cell's size, mostly for the ions' polarisation beyond it. The motion and its forces are only those within the cell. An atom moves by 1.5 Å or more, so that distance is too long if a like site lies nearer. By the forces that set off that motion, the phonons' mean energy is 14 meV, and so the Huang–Rhys factor is 75. The two states' parabolas cross 0.01 eV up, which is the classical barrier to capture without light. Any error in HSE06's gap passes into these energies. This capture is at the level (0/−1), 0.37 eV above the valence-band top and 0.82 eV below the conduction-band bottom. That isn't among the levels above, since the state at a charge of 0 misses being stable by 0.35 eV where it comes nearest. In that state, with one unpaired electron and 52% of the atoms' spin on one Ga and one Te, it has 2 Ga at 1.89 to 2.18 Å, where Se had 2 Ga at 2.45 Å, 1 Cu at 2.45 Å and 1 Ag at 2.62 Å (of which 1 Ag is now 3.32 Å away and 1 Cu is now 3.97 Å away), and lies 1.0 Å off the site, and one Cu atom has moved 0.7 Å away from the defect's site."]}, "run_times": {"this_property": ["Our DFT code, r²SCAN single point, 2 runs (8 atoms): 11 s (48 k-points) and 45 s (200 k-points) on 4 vCPUs (Intel Xeon).", "Our DFT code, r²SCAN single point with band energies, 3 runs (8 atoms): from 13 s (112 k-points, bands at 4 k-points) to 39 s (120 k-points, bands at 180 k-points) on 4 vCPUs, summing to 75 s.", "Our DFT code, HSE06 single point with band energies (8 atoms, 75 k-points, bands at 2 k-points): 1.9 min on 16 vCPUs (Intel Xeon 6975P-C).", "Our DFT code, r²SCAN DFPT Γ-point phonons, permittivity and Born charges with their ground state (8 atoms, 200 k-points, further k-points of its own for the field's response): 2.9 min on 16 vCPUs (AMD EPYC).", "pydefect, finite-size charge corrections, 16 runs: 1 to 3 s each on 4 vCPUs (AMD EPYC), summing to 29 s.", "Its runs, timed or not, include those on the perfect crystal, and any on an element, but not those behind its hull of competing phases."]}}